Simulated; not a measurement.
{"material": "amorphous Si₅₀B₄₁Zr₉ oxide", "nominal_atomic_percent": {"B": 14.67, "O": 64.22, "Si": 17.89, "Zr": 3.22}, "how_its_cells_were_made": "The learned potential PET-MAD-S 1.6 cooled 6 melts of about 100 atoms (starting temperature 4200 to 4500 K) at 110 to 120 K/ps, with its pressure corrected to DFT's, to 45% of their starting temperature, and then to 300 K in a few ps. VASP, in r²SCAN+rVV10 without spin, then relaxed each glass's atoms and volume at 0 K. Springs kept the hot anions from pairing. So fast a quench leaves more disorder than a real glass has, and the composition may really crystallise or unmix.", "cell": "Number 3 of 6. One cell's values scatter about the glass's.", "atoms_in_the_cell": {"B": 14, "O": 65, "Si": 18, "Zr": 4}, "structure": {"method": "A learned potential's quench, last relaxed in r²SCAN+rVV10 by our DFT code.", "cubic_cell_side_angstrom": 11.263, "positions_angstrom": {"B": [[3.69, 10.57, 1.74], [2.37, 3.25, 4.67], [8.45, 5.95, 1.64], [2.76, 9.16, 6.44], [9.32, 1.24, 1.32], [0.36, 0.52, 9.36], [9.83, 10.11, 9.39], [1.59, 1.14, 7.39], [3.36, 6.06, 9.43], [4.29, 4.98, 4.95], [9.09, 8.62, 7.51], [6.29, 8.92, 1.18], [6.33, 0.34, 5.39], [3.65, 2.65, 11.22]], "O": [[6.17, 10.44, 4.72], [9.13, 10.73, 10.36], [7.58, 3.44, 4.72], [2.82, 5.47, 8.32], [4.28, 10.58, 0.49], [8.03, 8.51, 4.46], [10.62, 8.08, 4.81], [0.53, 0.82, 4.06], [9.27, 7.02, 1.44], [3.39, 7.95, 6.31], [0.56, 3.8, 8.1], [0.41, 7.65, 10.4], [0.11, 4.7, 11.15], [11.06, 10.58, 9.04], [0.92, 6.45, 6.09], [5.14, 9.11, 9.51], [6.89, 3.32, 1.17], [6.12, 2.69, 8.62], [1.09, 3.18, 5.21], [7.09, 9.57, 0.28], [2.79, 1.49, 6.8], [9.42, 2.55, 0.95], [0.43, 1.14, 6.69], [6.75, 0.52, 10.08], [1.42, 9.15, 6.17], [4.6, 0.57, 8.56], [7.56, 0.93, 5.48], [4.85, 4.83, 3.77], [8.61, 7.36, 7.26], [9.49, 6.02, 9.31], [9.84, 2.23, 5.18], [5.78, 7.81, 7.31], [3.08, 4.27, 5.32], [2.81, 2.48, 3.72], [9.32, 8.99, 8.81], [11.15, 1.46, 10.21], [7.59, 5.63, 2.6], [9.78, 10.44, 4.04], [8.12, 0.58, 1.13], [2.83, 8.76, 10.65], [6.44, 9.09, 2.5], [8.25, 3.26, 9.95], [5.41, 2.2, 3.16], [5.24, 0.89, 6.03], [4.69, 5.79, 5.96], [0.66, 9.84, 2.58], [1.8, 7.83, 3.95], [7.42, 5.01, 8.07], [2.69, 3.09, 10.37], [3.56, 0.43, 2.47], [5.49, 7.94, 4.67], [10.38, 0.61, 1.89], [9.31, 9.54, 6.52], [8.67, 5.04, 0.54], [8.36, 2.73, 7.26], [7.12, 7.23, 9.43], [2.62, 6.18, 10.57], [3.21, 9.4, 2.28], [3.48, 2.82, 1.31], [5.23, 8.18, 0.68], [3.47, 10.25, 6.81], [1.56, 0.84, 8.71], [1.59, 7.56, 1.41], [4.63, 6.54, 9.37], [4.77, 2.03, 10.78]], "Si": [[8.17, 6.39, 8.5], [1.8, 8.67, 2.57], [6.55, 9.0, 4.08], [3.93, 1.99, 2.63], [7.55, 3.44, 8.48], [5.66, 7.68, 8.93], [8.22, 3.48, 0.31], [7.72, 10.97, 11.1], [5.56, 1.45, 9.52], [0.11, 1.8, 5.25], [1.86, 7.54, 11.06], [4.88, 7.4, 6.05], [10.97, 11.03, 3.12], [4.07, 0.47, 7.05], [0.88, 7.86, 5.28], [4.36, 9.15, 10.94], [8.29, 2.36, 5.68], [9.42, 9.14, 4.94]], "Zr": [[1.66, 4.86, 6.92], [0.77, 3.27, 10.02], [10.3, 6.34, 11.05], [6.53, 3.92, 3.1]]}}, "density": {"method": "The volume that VASP's r²SCAN+rVV10 gave after the learned potential's quench.", "known_error": "It was 4% from the measured density (root mean square) in 45 oxide glasses and dense films.", "g_per_cm3": 2.4}, "thermal_conductivity": {"method": "Calculated by the harmonic theory of Allen and Feldman, in r²SCAN+rVV10 without spin, by our plane-wave PAW DFT code. That relaxed the cell's atoms again at its volume, to 0.003 eV/Å, and found its force constants by perturbation theory, at 500 eV and Γ. They were interpolated to 4×4×4 wavevectors, with the long-ranged forces of the Born charges. A mode's diffusivity sums its couplings to the others by the heat flux, and we gave that sum's delta function a Gaussian's standard deviation of 1.6 meV, which is four spacings of the lower half of the modes. The modes have Bose–Einstein statistics, and the structure is frozen at every temperature. Anharmonicity, the long free paths of sound waves, any electrons' heat and a film's interfaces are left out.", "known_error": "It usually reads low, and it failed its check on films. For about 55 bulk oxide glasses at room temperature, it gave a median 0.8 of the measured value, and 0.65 to 1.1 for eight in ten. About a quarter of those were measured as diffusivities, which we multiplied by our own heat capacities. For 19 oxide and nitride films the median was 0.8 too, but that range was 0.5 to 1.6, and it predicted the changes between one laboratory's films no better than assuming none. In–Zn and In–Ga–Zn oxides read 0.45 to 0.75, and no oxide of Hf or Zr could be checked. Other temperatures are nearly unchecked, and the cold values can be much lower still, as Si₃N₄'s was at 100 K.", "at_300_k_w_per_m_k": 0.723, "along_x_y_and_z_at_300_k_w_per_m_k": [0.795, 0.617, 0.757], "by_temperature_w_per_m_k": {"100 K": 0.39, "150 K": 0.519, "200 K": 0.608, "250 K": 0.673, "300 K": 0.723, "400 K": 0.794, "500 K": 0.84, "600 K": 0.873}}, "dielectric_response": {"method": "Perturbation theory in r²SCAN+rVV10 by our DFT code, on a shifted 2×2×2 mesh, with the ions' part from the harmonic modes at Γ. One soft mode can dominate that part in a cell.", "known_error": "These weren't themselves checked against measurements. In 356 oxide cells both constants were a median 2% above those of a method in VASP, whose static constant erred by about 25% against measured oxides. That one was 1.6 to 1.8 times too high for five of nine films with much La or Zr, and only 0.4 to 0.6 of the four highest measured constants, those of Nb₂O₅, SrTa₂O₆, LaLuO₃ and a bismuth borate.", "electronic_dielectric_constant": 2.34, "static_dielectric_constant": 4.65, "mean_born_charges_e": {"B": 2.28, "O": -1.69, "Si": 3.38, "Zr": 4.23}}, "run_times": ["r²SCAN+rVV10 relaxation, perturbation theory with a field and Allen–Feldman sums in our DFT code (101 atoms): 399 s on 16 vCPUs (AMD EPYC)."]}